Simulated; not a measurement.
{"formula": "Ca5Au2Ga", "space_group": "I4/mcm", "property": "orbital make-up of the electronic states", "method": {"name": "r²SCAN, with Löwdin's projections of the states", "program": "our DFT code", "known_error": "In our tests on 61 crystals, our DFT code and VASP agreed within 0.05 eV on a centre and 1 point on a share nine times in ten, but another choice of orbitals often changes a share by 10 to 60% of itself, and typically moves a centre by 0.1 eV, or by 0.3 for an early metal's d and 0.7 for a metal's p."}, "notes": ["Our DFT code projects the states on free atoms' orbitals, made orthogonal by Löwdin's method, and our own script averages over energy, so counts and shares are approximate.", "A shell's centre is the mean energy of the middle 80% of its filled states, over all its element's atoms, and its marks are the means around their 10% and 90% points. Its count includes its share of the bonds, so a formally empty shell has one too.", "Energies are from the Fermi level, and states are counted down to −12 eV, or −17 for Ga 4s and Ga 4p. A shell may have gaps between its marks, so its centre is a mean and needn't be a level. Weight in a distant band can pull a mark far out, and the centre too.", "Densities of states are of both spins, and are converged to about 5%, except beside narrow peaks and in dips. Those at the Fermi level are averaged over about 0.1 eV, so beside a steep edge they take in its tail.", "The rest of the states lies in shells that aren't named, such as most elements' outer s, or in no orbital, as between the atoms. Most metals' empty p shells aren't projected on, so their neighbours' counts and shares take in part of that weight.", "The empty d shell of Ca is projected on for the shares, and not for the counts.", "The d shell of Ca is wide enough to take in part of the neighbours' states, so its weight at the Fermi level can be too high.", "These states are calculated without spin–orbit coupling, which would split Au 5d."], "values": {"filled_shells": {"Au 5d": {"electrons_per_atom": 9.8, "centre_eV": -4.98, "lower_mark_eV": -5.6, "upper_mark_eV": -4.4}, "Ga 4s": {"electrons_per_atom": 1.7, "centre_eV": -5.77, "lower_mark_eV": -6.3, "upper_mark_eV": -3.3}, "Ga 4p": {"electrons_per_atom": 3.6, "centre_eV": -1.16, "lower_mark_eV": -2.3, "upper_mark_eV": -0.3}}, "states_at_the_fermi_level_per_eV_per_atom": 0.55, "mean_states_per_eV_per_atom_in_ranges_from_the_fermi_level": {"−1.5 to 0 eV": 0.52, "−0.3 to 0 eV": 0.51, "0 to 0.3 eV": 0.69, "0 to 1.5 eV": 0.77}, "shares_at_the_fermi_level_percent": {"Ca 3d": 48, "Ga 4p": 17, "Au 5d": 2, "the rest": 32}, "states_at_the_fermi_level_per_eV_per_atom_of_its_element": {"Ca 3d": 0.43, "Au 5d": 0.036, "Ga 4s": 0.02, "Ga 4p": 0.75}}, "structure": {"cell": {"a": 7.898, "c": 14.493}, "sites": [["Ca", "4c", 0, 0, 0], ["Ca", "16l", 0.1708, 0.6708, 0.1433], ["Au", "8h", 0.3723, 0.8723, 0], ["Ga", "4a", 0, 0, 0.25]], "relaxed_in": "r²SCAN", "starting_structure": "a calculated one from the Alexandria database"}, "ground_state": {"method": "r²SCAN", "program": "our DFT code", "energy_above_hull_meV_per_atom": 0, "magnetic_order": "none"}, "notes_on_the_results": {"notes": ["Within 1.5 eV of the Fermi level the density of states, per eV and atom and averaged over about 0.1 eV, is highest (1.39) at +0.95 eV. It stays above half of that from +0.18 to +1.18 eV. Within 1.5 eV of the Fermi level it is lowest (0.12) at +1.35 eV."]}, "run_times": {"this_property": ["Our DFT code, r²SCAN single point with density of states, 2 runs (16 atoms, 5×5×5 k-mesh, 10×10×10 k-mesh for the density of states): 37 to 39 s each on 16 vCPUs (AMD EPYC).", "Of these, the runs added for the analysis of the shells (methods run: r²SCAN) used 9.9 vCPU-minutes.", "Of these, the runs added for the analysis of the Fermi level (methods run: r²SCAN) used 10 vCPU-minutes.", "A calculation may also rest on runs that weren't added for it."]}}